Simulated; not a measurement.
{"series": "Ions by the loss of Br from CCl₃₋ₙBrₙ, in the gas", "what_changes": "the number of Cl ligands that Br replaces, n", "about": "These values are gathered from the members' own records, and the series may have further members that aren't given here. A pair of members is compared in the methods that have both. The methods disagree on it if two put it in opposite orders, each by more than any stated margin, and it's otherwise too close to tell if one is within that margin. Signs are counted likewise. A percentage is null where the mean size is within the margin. Agreement between methods doesn't show that they're right.", "quantities": [{"quantity": "the threshold at 0 K of dissociative attachment, with the electron on what is lost, in eV", "methods_and_checks": ["A threshold is the least energy that an electron has to bring for the parts at rest, with no barrier or resonance calculated, and a negative one means that the step gives out energy. Single points in PySCF, in a triple-zeta basis with diffuse functions (quadruple zeta for CCSD(T)), on ωB97X-D3(BJ) structures, with a shared spin–orbit shift and, unless the value is vertical, zero-point energy. A member may never have been made. Each ion has the lowest form that any start reached. Other isomers weren't searched for, and may lie lower. Thresholds of attachment aren't checked against measurements."], "members": [{"member": "e⁻ + CCl2Br → CCl2 + Br⁻", "ωB97M-V": -1.12, "PBE0-D3(BJ)": -0.8, "r²SCAN-D4": -0.88, "B2GP-PLYP-D3(BJ)": -0.97, "CCSD(T)": -1.14}, {"member": "e⁻ + CClBr2 → CClBr + Br⁻", "ωB97M-V": -1.06, "PBE0-D3(BJ)": -0.77, "r²SCAN-D4": -0.87, "B2GP-PLYP-D3(BJ)": -0.92, "CCSD(T)": -1.1}, {"member": "e⁻ + CBr3 → CBr2 + Br⁻", "ωB97M-V": -1.0, "PBE0-D3(BJ)": -0.74, "r²SCAN-D4": -0.85, "B2GP-PLYP-D3(BJ)": -0.87, "CCSD(T)": -1.04}], "agreement": {"margin": 0.05, "all methods": {"on_each_member's_sign": {"agree": 3, "disagree": 0}, "on_each_pair's_order": {"agree": 0, "disagree": 0, "too_close_to_tell": 3}}, "PBE0-D3(BJ) against ωB97M-V": {"on_each_member's_sign": {"agree": 3, "disagree": 0}, "on_each_pair's_order": {"agree": 1, "disagree": 0, "too_close_to_tell": 2}, "mean_difference": 0.29, "mean_absolute_difference_as_percent_of_the_mean_size": 27.4, "mean_absolute_difference_in_changes_between_members_as_percent_of_their_mean_size": 50.0}, "r²SCAN-D4 against ωB97M-V": {"on_each_member's_sign": {"agree": 3, "disagree": 0}, "on_each_pair's_order": {"agree": 0, "disagree": 0, "too_close_to_tell": 3}, "mean_difference": 0.193, "mean_absolute_difference_as_percent_of_the_mean_size": 18.2, "mean_absolute_difference_in_changes_between_members_as_percent_of_their_mean_size": 75.0}, "B2GP-PLYP-D3(BJ) against ωB97M-V": {"on_each_member's_sign": {"agree": 3, "disagree": 0}, "on_each_pair's_order": {"agree": 1, "disagree": 0, "too_close_to_tell": 2}, "mean_difference": 0.14, "mean_absolute_difference_as_percent_of_the_mean_size": 13.2, "mean_absolute_difference_in_changes_between_members_as_percent_of_their_mean_size": 16.7}, "CCSD(T) against ωB97M-V": {"on_each_member's_sign": {"agree": 3, "disagree": 0}, "on_each_pair's_order": {"agree": 2, "disagree": 0, "too_close_to_tell": 1}, "mean_difference": -0.0333, "mean_absolute_difference_as_percent_of_the_mean_size": 3.1, "mean_absolute_difference_in_changes_between_members_as_percent_of_their_mean_size": 16.7}}}, {"quantity": "the threshold at 0 K of dissociative ionisation, in eV", "methods_and_checks": ["A threshold is the least energy that an electron has to bring for the parts at rest, with no barrier or resonance calculated, and a negative one means that the step gives out energy. Single points in PySCF, in a triple-zeta basis with diffuse functions (quadruple zeta for CCSD(T)), on ωB97X-D3(BJ) structures, with a shared spin–orbit shift and, unless the value is vertical, zero-point energy. A member may never have been made. Each ion has the lowest form that any start reached. Other isomers weren't searched for, and may lie lower. The check that follows covers only the members that are marked as within it. On 16 measured thresholds of dissociative ionisation (of halomethanes, three hydrides and three carbonyls), ωB97M-V is off by a mean of 0.25 eV (2.1%), which passes the limit of 3% that was set beforehand, as do its trends."], "members": [{"member": "e⁻ + CCl2Br → CCl2⁺ + Br + 2 e⁻", "ωB97M-V": 11.28, "PBE0-D3(BJ)": 11.43, "r²SCAN-D4": 11.35, "B2GP-PLYP-D3(BJ)": 11.29, "CCSD(T)": 11.36}, {"member": "e⁻ + CClBr2 → CClBr⁺ + Br + 2 e⁻", "ωB97M-V": 11.15, "PBE0-D3(BJ)": 11.28, "r²SCAN-D4": 11.19, "B2GP-PLYP-D3(BJ)": 11.14, "CCSD(T)": 11.19}, {"member": "e⁻ + CBr3 → CBr2⁺ + Br + 2 e⁻", "ωB97M-V": 11.04, "PBE0-D3(BJ)": 11.15, "r²SCAN-D4": 11.05, "B2GP-PLYP-D3(BJ)": 11.01, "CCSD(T)": 11.06}], "agreement": {"margin": 0.05, "all methods": {"on_each_member's_sign": {"agree": 3, "disagree": 0}, "on_each_pair's_order": {"agree": 3, "disagree": 0}}, "PBE0-D3(BJ) against ωB97M-V": {"on_each_member's_sign": {"agree": 3, "disagree": 0}, "on_each_pair's_order": {"agree": 3, "disagree": 0}, "mean_difference": 0.13, "mean_absolute_difference_as_percent_of_the_mean_size": 1.2, "mean_absolute_difference_in_changes_between_members_as_percent_of_their_mean_size": 16.7}, "r²SCAN-D4 against ωB97M-V": {"on_each_member's_sign": {"agree": 3, "disagree": 0}, "on_each_pair's_order": {"agree": 3, "disagree": 0}, "mean_difference": 0.04, "mean_absolute_difference_as_percent_of_the_mean_size": 0.4, "mean_absolute_difference_in_changes_between_members_as_percent_of_their_mean_size": 25.0}, "B2GP-PLYP-D3(BJ) against ωB97M-V": {"on_each_member's_sign": {"agree": 3, "disagree": 0}, "on_each_pair's_order": {"agree": 3, "disagree": 0}, "mean_difference": -0.01, "mean_absolute_difference_as_percent_of_the_mean_size": 0.1, "mean_absolute_difference_in_changes_between_members_as_percent_of_their_mean_size": 16.7}, "CCSD(T) against ωB97M-V": {"on_each_member's_sign": {"agree": 3, "disagree": 0}, "on_each_pair's_order": {"agree": 3, "disagree": 0}, "mean_difference": 0.0467, "mean_absolute_difference_as_percent_of_the_mean_size": 0.4, "mean_absolute_difference_in_changes_between_members_as_percent_of_their_mean_size": 25.0}}}, {"quantity": "the threshold at 0 K of dissociative attachment, with the electron on what remains, in eV", "methods_and_checks": ["A threshold is the least energy that an electron has to bring for the parts at rest, with no barrier or resonance calculated, and a negative one means that the step gives out energy. Single points in PySCF, in a triple-zeta basis with diffuse functions (quadruple zeta for CCSD(T)), on ωB97X-D3(BJ) structures, with a shared spin–orbit shift and, unless the value is vertical, zero-point energy. A member may never have been made. Each ion has the lowest form that any start reached. Other isomers weren't searched for, and may lie lower. Thresholds of attachment aren't checked against measurements."], "members": [{"member": "e⁻ + CCl2Br → CCl2⁻ + Br", "ωB97M-V": 0.59, "PBE0-D3(BJ)": 0.78, "r²SCAN-D4": 0.67, "B2GP-PLYP-D3(BJ)": 0.64, "CCSD(T)": 0.55}, {"member": "e⁻ + CClBr2 → CClBr⁻ + Br", "ωB97M-V": 0.46, "PBE0-D3(BJ)": 0.63, "r²SCAN-D4": 0.52, "B2GP-PLYP-D3(BJ)": 0.51, "CCSD(T)": 0.42}, {"member": "e⁻ + CBr3 → CBr2⁻ + Br", "ωB97M-V": 0.35, "PBE0-D3(BJ)": 0.51, "r²SCAN-D4": 0.38, "B2GP-PLYP-D3(BJ)": 0.41, "CCSD(T)": 0.3}], "agreement": {"margin": 0.05, "all methods": {"on_each_member's_sign": {"agree": 3, "disagree": 0}, "on_each_pair's_order": {"agree": 3, "disagree": 0}}, "PBE0-D3(BJ) against ωB97M-V": {"on_each_member's_sign": {"agree": 3, "disagree": 0}, "on_each_pair's_order": {"agree": 3, "disagree": 0}, "mean_difference": 0.173, "mean_absolute_difference_as_percent_of_the_mean_size": 37.1, "mean_absolute_difference_in_changes_between_members_as_percent_of_their_mean_size": 12.5}, "r²SCAN-D4 against ωB97M-V": {"on_each_member's_sign": {"agree": 3, "disagree": 0}, "on_each_pair's_order": {"agree": 3, "disagree": 0}, "mean_difference": 0.0567, "mean_absolute_difference_as_percent_of_the_mean_size": 12.1, "mean_absolute_difference_in_changes_between_members_as_percent_of_their_mean_size": 20.8}, "B2GP-PLYP-D3(BJ) against ωB97M-V": {"on_each_member's_sign": {"agree": 3, "disagree": 0}, "on_each_pair's_order": {"agree": 3, "disagree": 0}, "mean_difference": 0.0533, "mean_absolute_difference_as_percent_of_the_mean_size": 11.4, "mean_absolute_difference_in_changes_between_members_as_percent_of_their_mean_size": 4.2}, "CCSD(T) against ωB97M-V": {"on_each_member's_sign": {"agree": 3, "disagree": 0}, "on_each_pair's_order": {"agree": 3, "disagree": 0}, "mean_difference": -0.0433, "mean_absolute_difference_as_percent_of_the_mean_size": 9.3, "mean_absolute_difference_in_changes_between_members_as_percent_of_their_mean_size": 4.2}}}]}